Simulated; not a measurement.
{"formula": "Mg2NbN3", "space_group": "Cmc2_1", "property": "band gap", "method": {"name": "HSE06, without phonons or spin–orbit coupling, but for the values that name the coupling", "program": "dft", "known_error": "In our tests on 150 semiconductors to which it gave 1 to 4 eV, HSE06 missed the measured gap by 0.3 eV on average, and was up to about 1 eV too narrow in ionic ones."}, "notes": ["HSE06's band edges were sought on its k-mesh, at points where the ground state's bands lie at or near their edges, and where its own levels pointed to a narrower gap. So a place that symmetry doesn't fix is usually taken from those bands, and is only rough.", "Coordinates of k are in the reciprocal axes of the conventional cell."], "structure": {"cell": {"a": 10.131, "b": 5.967, "c": 5.22}, "sites": [["Mg", "8b", 0.1691, 0.1619, 0], ["Nb", "4a", 0, 0.331, 0.5001], ["N", "4a", 0, 0.3486, 0.8813], ["N", "8b", 0.1558, 0.1753, 0.403]], "relaxed_in": "r²SCAN", "starting_structure": "a calculated one from the Materials Project"}, "values": {"band_gap_eV": 3.8, "gap_type": "indirect", "valence_top_at": "near k = (0.2, 0.02, 0.49)", "conduction_bottom_at": "zone-boundary point k = (1, 0, 0)", "least_direct_gap_eV": 3.96, "least_direct_gap_at": "zone-boundary point k = (1, 0, 0)", "band_gap_with_spin_orbit_eV": 3.79}, "ground_state": {"method": "r²SCAN", "program": "dft", "energy_above_hull_meV_per_atom": 44, "band_gap_eV": 3.06, "magnetic_order": "none"}, "notes_on_the_results": {"notes": ["The gap with spin–orbit coupling is HSE06's, less the 0.01 eV that the coupling takes from the gap in r²SCAN on this structure.", "The remaining notes are on the crystal's structure and ground state.", "The crystal lies 44 meV per atom above another structure of this formula, one from the Materials Project in space group C2/c."]}, "run_times": {"this_property": ["HSE06 single point with band energies (12 atoms, 36 k-points, bands at 4 k-points): 13 s on 16 vCPUs (AMD EPYC).", "r²SCAN+SOC single point with band energies (12 atoms, 72 k-points, with a search for the band edges over many further k-points): 19 s on 16 vCPUs (AMD EPYC).", "Together these used 8.5 vCPU-minutes.", "Of these, the runs added for a study of the band edges with spin–orbit coupling (methods run: r²SCAN+SOC) used 5.1 vCPU-minutes.", "A calculation may also rest on runs that weren't added for it."]}}